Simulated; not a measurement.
{"formula": "CuScO2", "space_group": "R-3m", "property": "core-level shift in X-ray photoemission", "of": {"line": "Cu 2p", "reference": "copper, in space group 225"}, "method": {"name": "r²SCAN without spin–orbit coupling, with a core electron taken out of one atom in a supercell of 64 atoms, and the valence electrons relaxed (ΔSCF). Our own script subtracts the reference crystal's result", "program": "VASP 6.6.1, with our DFT code and pydefect 0.10.1 for a charged supercell's images", "known_error": "In our tests on 16 lines of oxides with a gap, 11 shifts were 0.4 to 1.5 eV above the measured ones, by 1.1 on average, and the others, which were Ti's and those of the narrow-gap Bi₂O₂Se, were up to 0.8 below them."}, "notes": ["The hole leaves the supercell charged. The screening part includes a correction of +0.40 eV for its periodic images, with the electrons' permittivity of 4.9 to 5.8 that our DFT code gives in r²SCAN.", "Counted from the valence band's top, as the known error's measurements of such crystals are too, a shift tells as much of that top as of the atom's charge. Counted from the Fermi level, as most spectra are, the line would lie higher by up to that top's real distance from the conduction band. The top is r²SCAN's, whose error differs between kinds of state, so a small shift between two crystals with unlike tops may be the functional's.", "A positive shift is a higher binding energy than the reference's. The initial-state part is from the level's depth in the ground state, and the screening part is positive where the hole is screened less well than in the reference. Satellites, vibrations and surfaces are left out.", "The level's depth is from the crystal's own cell, and the screening part from two runs of the supercell with the same settings, with the hole and without. There the hole's atom is a species of its own, and the others may have softer PAW files.", "The reference was calculated at its measured structure.", "The remaining notes are on the crystal's structure and ground state.", "r²SCAN binds monovalent Cu in oxides too weakly against divalent Cu and the metal, by about 0.1 eV for each Cu atom in our test against measurement. So it makes Cu₂O unstable against CuO and Cu, though the real one is stable.", "r²SCAN puts Cu's and Ag's filled d levels too high, so such a compound's gap is typically 0.8 to 1.5 eV too narrow, and can close."], "structure": {"cell": {"a": 3.216, "c": 17.031}, "sites": [["Cu", "3a", 0, 0, 0], ["Sc", "3b", 0, 0, 0.5], ["O", "6c", 0, 0, 0.107]], "relaxed_in": "r²SCAN", "starting_structure": "a measured one from the Crystallography Open Database"}, "values": {"binding_energy_from_the_valence_band_top_eV": 932.09, "binding_energy_shift_eV": -0.61, "initial_state_part_eV": -1.67, "screening_part_eV": 1.06, "counted_from": "the valence band's top", "reference_counted_from": "the Fermi level"}, "ground_state": {"method": "r²SCAN", "program": "our DFT code", "energy_above_hull_meV_per_atom": 12, "magnetic_order": "none"}, "run_times": {"this_property": ["Our DFT code, r²SCAN DFPT permittivity and Born charges with their ground state (4 atoms, 432 k-points, 576-point k-mesh for the field's response in a reduced basis): 54 s on 4 vCPUs (AMD EPYC).", "pydefect, image-charge correction: 2 s on 4 vCPUs (AMD EPYC).", "Its runs, timed or not, include those on its reference."]}}